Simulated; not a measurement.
{"property": "migration barrier of a dopant or an impurity", "host": "Ga2O3", "host_structure": "β-phase", "guest": "B", "defect": "interstitial B", "charge": 3, "unpaired_electrons": 0, "choice_of_charge": "A rough first look in r²SCAN tried the charges +3, +1 and −1. This one was taken as the lowest of those over part of the gap. It needn't be the stable one at a given Fermi level.", "definition": "The highest point of the lowest path that was found on which the guest can travel without end in at least one direction, counted from the defect's lowest form (a form is a relaxed local minimum), at a fixed charge and spin. As for diffusion in equilibrium, the path needn't pass through that form, though a guest that starts there has to get out of it first. The guest may take a host atom's site while that atom stays beside it (within 3.3 Å for the lowest form, unless the path has a lower one, and about 4.5 Å on the way, or 0.3 Å more in the larger cell). It leaves out the energy to form the defect, and any trapping at others.", "method": "Plane-wave PAW DFT in our DFT code, on the host's r²SCAN lattice, with the supercell fixed and all atoms free. Forms were relaxed from many starts and joined by climbing-image elastic bands, in r²SCAN at 420 eV, in 90 sites with one mean-value k-point. The search then went on from its low forms and hops in 240 sites with one mean-value k-point. In all it took 206 relaxations and 185 bands in r²SCAN. r²SCAN's barrier is from single points on the deciding structures, at 520 eV with 2×2×2 k-points. HSE06's adds to each of those the change from r²SCAN to HSE06 in the 90-site cell, where both relaxed the forms and the bands. HSE06 had no search of its own. The barrier has no spin polarisation. Single points at 420 eV, with the searches' k-points, then tested the lowest form and the highest saddle against r²SCAN's triplet and, if that lay under 2.5 eV above, against a start with opposite spins. Warnings about magnetism can come from those. A charged cell has a uniform background, and no correction, which would nearly cancel in a barrier. There is no zero-point, thermal, spin–orbit or added dispersion term.", "known_errors": "Against measured barriers of interstitials, r²SCAN missed 13 in covalent semiconductors, mostly silicon, by 0.11 eV on average (at worst 0.75 too low); 5 of H, Li and He in TiO₂, SnO₂ and In₂O₃ by 0.42 eV on average (at worst 1.15 too low); and 10 loosely measured ones, most in nitrides, by 0.43 eV on average (at worst 1.15 too low). HSE06 did about as well. None was of a halogen or in HfO₂, ZrO₂ or Al₂O₃, and a measured barrier can include trapping or be along a harder direction. The search can miss a lower form or path. A second one, with other random starts and twice the effort, moved 3 of 97 barriers by over 0.1 eV. VASP, on the same structures, came within 0.02 eV of 18 r²SCAN barriers of closed-shell defects in hosts with a gap, on average, and 0.11 at worst.", "migration_barrier_eV": {"r2SCAN": 1.19, "HSE06": 1.14}, "r2SCAN_barrier_is_for_travel": "along [0 1 0]", "directions": {"about": "These are r²SCAN's as relaxed, and those by extent count from form A. Directions and planes are in the conventional cell, and stand for their equivalents, which together may span more dimensions than one path does. All but the lowest had a lighter search, and so are upper bounds.", "r2SCAN_barriers_by_extent_of_travel_eV": {"along [0 1 0]": 1.19, "within the (2 0 -1) plane": 1.64, "in all three dimensions": 2.0}}, "path": {"about": "Structures and energies here are r²SCAN's as relaxed, before the final single points, and energies count from form A. A letter stands for all of a form's copies by symmetry, and a hop may be taken either way. Up to five of the lowest forms are listed, with those on the path. Other atoms than those named may lie well off their sites.", "forms": {"A": {"r2SCAN_energy_eV": 0.0, "is": "B between the sites. Nearest to the guest are 3 O at 1.38 to 1.39 Å."}, "B": {"r2SCAN_energy_eV": 0.09, "is": "B between the sites. Nearest to the guest are 4 O at 1.48 to 1.53 Å."}, "C": {"r2SCAN_energy_eV": 0.18, "is": "B between the sites. Nearest to the guest are 3 O at 1.37 to 1.40 Å."}, "D": {"r2SCAN_energy_eV": 0.29, "is": "B between the sites. Nearest to the guest are 4 O at 1.45 to 1.59 Å."}, "E": {"r2SCAN_energy_eV": 0.33, "is": "B 0.7 Å from a site of Ga, with a displaced Ga atom 2.5 Å from it. Nearest to the guest are 3 O at 1.38 to 1.42 Å."}, "F": {"r2SCAN_energy_eV": 0.78, "is": "B between the sites. Nearest to the guest are 3 O at 1.37 to 1.41 Å."}}, "hops": [{"hop": 1, "between": ["A", "F"], "largest_moves": "O by 1.0 Å and B by 0.8 Å", "r2SCAN_energies_along_it_eV": [0.0, 0.31, 0.94, 0.9, 0.78]}, {"hop": 2, "between": ["F", "C"], "largest_moves": "O by 1.0 Å and B by 0.9 Å", "r2SCAN_energies_along_it_eV": [0.78, 0.89, 1.19, 0.25, 0.18], "is_the_highest": true}, {"hop": 3, "between": ["C", "A"], "largest_moves": "Ga by 1.0 Å and B by 0.9 Å", "r2SCAN_energies_along_it_eV": [0.18, 0.23, 0.35, 0.13, 0.0]}], "a_sequence_of_hops_that_repeats": [1, 2, 3], "at_the_highest_saddle": "Nearest to the guest are 3 O at 1.39 to 1.45 Å and 1 O at 1.98 Å.", "in_HSE06": "Its value is from another path than this one, which comes close in r²SCAN."}, "r2SCAN_as_relaxed_by_sites_in_the_supercell_eV": {"90": 1.13, "240": 1.19, "90, for the larger cell's form and saddle": 1.26}, "structures": {"about": "The cells are the host's r²SCAN ones. The atoms are those within 4.5 Å of the guest, in Å from it, as r²SCAN relaxed them. The saddle needn't lie beside the lowest form.", "space_group": "C2/m (12)", "conventional_cell_ang": [[12.255, 0.0, 0.0], [0.0, 3.039, 0.0], [-1.386, 0.0, 5.64]], "supercell_ang": [[13.641, 0.0, -5.64], [-2.772, 9.117, 11.281], [-2.772, -9.117, 11.281]], "lowest_form": ["B 0.00 0.00 0.00", "O -1.29 0.00 0.48", "O 0.71 1.17 -0.25", "O 0.70 -1.17 -0.25", "Ga 1.46 -0.01 -1.92", "O -0.57 0.00 -2.36", "Ga -2.13 -0.01 -1.34", "Ga 1.52 1.53 1.47", "Ga 1.52 -1.54 1.47", "O 2.48 -0.01 1.62", "O 0.06 1.49 2.59", "O 0.06 -1.50 2.59", "Ga -1.85 1.60 1.97", "Ga -1.85 -1.61 1.97", "O -1.45 3.02 0.74", "O 3.20 -0.01 -1.26", "O -1.45 -3.03 0.74", "O -2.98 1.56 -1.35", "O -2.98 -1.57 -1.35", "O 1.49 1.54 -3.04", "O 1.49 -1.56 -3.04", "Ga -1.92 3.04 -1.03", "Ga -1.92 -3.05 -1.03", "O -1.99 -0.01 3.19", "O -0.56 2.98 -2.32", "O -0.56 -2.99 -2.32", "Ga 1.33 3.18 -1.83", "Ga 1.33 -3.19 -1.83", "Ga -0.09 -0.01 4.01", "Ga -0.47 1.53 -3.79", "Ga -0.47 -1.54 -3.79", "O 2.43 3.06 1.50", "O 2.42 -3.07 1.50", "O -3.69 1.50 1.49", "O -3.69 -1.51 1.49"], "highest_saddle": ["B 0.00 0.00 0.00", "O -1.34 0.37 -0.10", "O 0.27 -0.43 1.35", "O 0.85 -0.78 -0.88", "O 0.77 1.67 -0.75", "Ga 2.01 -0.93 0.70", "Ga -1.91 -1.01 1.38", "Ga 1.40 0.62 -2.28", "Ga 1.56 2.11 0.84", "Ga -1.99 0.57 -1.86", "O -1.43 -2.44 0.20", "O 2.69 0.68 1.07", "O 0.14 2.16 2.06", "O -0.52 0.58 -2.96", "Ga -1.77 2.22 1.45", "O -1.87 0.56 2.63", "Ga -1.88 -2.46 -1.59", "Ga 0.02 0.70 3.44", "O -2.91 -0.98 -1.94", "Ga 1.37 -2.54 -2.32", "O 2.57 -2.55 1.04", "O 3.26 0.58 -1.81", "O -0.51 -2.42 -2.87", "O -1.38 3.61 0.21", "O -3.71 -0.93 0.96", "O 1.55 -0.93 -3.55", "O -2.88 2.13 -1.89", "O -1.84 -2.39 2.76", "O 1.91 0.60 3.69", "O 1.00 -3.94 -1.06", "O -3.61 2.07 0.96", "Ga 1.46 -3.98 0.71", "Ga -1.83 3.61 -1.57", "Ga -0.02 -2.58 3.55", "O 3.21 -2.41 -1.80", "O 1.55 2.13 -3.54", "O 0.14 -3.92 2.04", "Ga -0.37 -0.93 -4.34"]}, "warnings_in_any_run_including_those_set_aside": {"cutoff_below_recommended": "The cutoff of 420 eV is below the recommended 500 eV.", "lost_moment": "An atom or the cell lost its initial magnetic moment.", "neb_end_point": "The last end point is at least 0.182 eV higher than another geometry on the same side of the energy maximum, so the barrier from this end point is underestimated."}, "run_times": ["a first look at one charge, with several r²SCAN relaxations side by side, in our DFT code (91 atoms): 214 s on 16 vCPUs (AMD EPYC).", "a stretch of the search, which is many r²SCAN relaxations and elastic bands, in our DFT code, 5 runs (91 to 241 atoms): 466 to 6,784 s each on 16 vCPUs (AMD EPYC).", "r²SCAN single point, in our DFT code, 2 runs (91 atoms): 15 to 18 s each on 16 vCPUs (AMD EPYC).", "r²SCAN single point, at the higher cutoff and on the finer mesh, in our DFT code, 7 runs (241 atoms): 229 to 303 s each on 16 vCPUs (AMD EPYC, Intel Xeon).", "relaxations in r²SCAN and then in HSE06, in our DFT code, 3 runs (91 atoms): 80 to 90 s each on 16 vCPUs (AMD EPYC).", "elastic bands in r²SCAN and then in HSE06, with their ends' relaxations, in our DFT code, 4 runs (91 atoms): 282 to 361 s each on 16 vCPUs (AMD EPYC).", "HSE06 single point, in our DFT code (91 atoms): 54 s on 16 vCPUs (AMD EPYC).", "r²SCAN single points that test a closed shell against spin-polarised states, in our DFT code, 3 runs (91 to 241 atoms): 48 to 257 s each on 16 vCPUs (AMD EPYC)."]}